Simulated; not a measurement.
{"formula": "Na5CuO2S", "space_group": "P4/mmm", "property": "Seebeck coefficient against doping and temperature", "of": {"carriers": "holes"}, "method": {"name": "Boltzmann equation at a constant relaxation time, on HSE06's bands with spin–orbit coupling, as our own script fitted them to its levels and r²SCAN's", "program": "The DFT code and BoltzTraP2 26.3.1", "known_error": "In our only tests with gaps over 1 eV in r²SCAN, on three oxides and TiCoSb, whose gaps reach 2.2 eV, it fell short of all 14 measured coefficients, typically by a third. Our checks add no k-points between the lines that a note describes, so a value can occasionally be off by several times what they show, above all where many bands cross near an edge, as in a supercell."}, "notes": ["Each mass is that of one parabolic band with as many holes and the same conductivity or Seebeck coefficient.", "The values without an axis are for grains of all orientations side by side.", "While one sign of carrier conducts, the coefficient depends on how the relaxation time changes with energy, and not on its length. The second set of values has scattering in proportion to the density of states, which in doped crystals missed measurements by more, nearly always falling short, and sometimes had the wrong sign.", "Doping only moves the Fermi level in the static crystal's bands, which is crude at 10²¹ per cm³. Phonon drag and polarons are left out, and whether the crystal can be so doped or so heated isn't calculated.", "The remaining notes are on the crystal's structure and ground state.", "r²SCAN puts Cu's and Ag's filled d levels too high, so such a compound's gap is typically 0.6 to 1.1 eV too narrow, and can close."], "caution": "Some of these results are doubtful; see the notes after them.", "values": {"net_doping_per_cm3": [1e+18, 1e+19, 1e+20, 1e+21], "seebeck_coefficient_microvolt_per_K": {"300 K": [643, 447, 265, 124], "600 K": [770, 572, 375, 191], "900 K": [825, 627, 429, 236]}, "seebeck_coefficient_with_scattering_by_density_of_states_microvolt_per_K": {"300 K": [522, 326, 150, 42], "600 K": [663, 465, 271, 101], "900 K": [744, 546, 349, 166]}, "seebeck_coefficient_by_axis_microvolt_per_K": {"a": {"300 K": [626, 430, 252, 124], "600 K": [767, 569, 374, 193], "900 K": [832, 634, 436, 245]}, "c": {"300 K": [659, 462, 276, 124], "600 K": [772, 573, 376, 189], "900 K": [820, 622, 424, 229]}}, "conductivity_over_relaxation_time_1e18_per_ohm_m_s": {"300 K": [0.011, 0.11, 1.0, 9.2], "600 K": [0.0074, 0.074, 0.73, 6.4], "900 K": [0.0052, 0.051, 0.51, 4.7]}, "conductivity_over_relaxation_time_by_axis_1e18_per_ohm_m_s": {"a": {"300 K": [0.0078, 0.077, 0.71, 5.8], "600 K": [0.0049, 0.049, 0.48, 4.2], "900 K": [0.0034, 0.034, 0.34, 3.1]}, "c": {"300 K": [0.017, 0.17, 1.7, 16], "600 K": [0.012, 0.12, 1.2, 11], "900 K": [0.0086, 0.086, 0.85, 7.8]}}, "fermi_level_below_the_valence_band_top_eV": {"300 K": [-0.12, -0.06, 0.01, 0.1], "600 K": [-0.32, -0.2, -0.08, 0.05], "900 K": [-0.56, -0.38, -0.2, -0.01]}, "conductivity_mass_in_electron_masses": {"300 K": [2.6, 2.6, 2.7, 3.0], "600 K": [3.8, 3.8, 3.9, 4.4], "900 K": [5.5, 5.5, 5.5, 6.0]}, "seebeck_mass_in_electron_masses": {"300 K": [3.2, 3.2, 3.6, 4.7], "600 K": [4.2, 4.3, 4.3, 4.4], "900 K": [4.4, 4.4, 4.4, 4.3]}, "highest_power_factor_over_relaxation_time_1e10_W_per_m_K2_s": {"300 K": 14, "600 K": 23, "900 K": 26}, "doping_at_that_power_factor_per_cm3": {"300 K": 1e+21, "600 K": 1e+21, "900 K": 1e+21}, "seebeck_coefficient_at_that_power_factor_microvolt_per_K": {"300 K": 124, "600 K": 191, "900 K": 236}, "gap_of_these_bands_eV": 3.1}, "structure": {"cell": {"a": 4.519, "c": 8.097}, "sites": [["Na", "1a", 0, 0, 0], ["Na", "4i", 0, 0.5, 0.2397], ["Cu", "1b", 0, 0, 0.5], ["O", "2g", 0, 0, 0.2797], ["S", "1c", 0.5, 0.5, 0]], "relaxed_in": "r²SCAN", "starting_structure": "a measured one from the Crystallography Open Database"}, "ground_state": {"method": "r²SCAN", "program": "dft", "energy_above_hull_meV_per_atom": 0, "magnetic_order": "none"}, "notes_on_the_results": {"notes": ["The bands are r²SCAN's, corrected by a fit to HSE06's own levels at 63 k-points. Near the edges the fit misses a point that is left out of it by about 14 meV, on average.", "The bands have a gap of 3.10 eV.", "Within 0.3 eV of their top, the valence bands have maxima at Z (one valley), at Z (one valley, 0.06 eV lower), at X (2 valleys, 0.12 eV lower) and at A (one valley, 0.24 eV lower). Valleys with a barrier of under 15 meV between them count as one. Where two bands cross, the interpolation can make the crossing look like a valley.", "The sums count the calculated bands' states within 1.2 eV of the band edges, with BoltzTraP2's limit on the Fermi function's argument (fd._FD_XMAX) set to 60. For the second set, our script finds the mean squared velocity at each energy in bins of 0.005 meV, on up to eight randomly shifted k-meshes.", "BoltzTraP2 interpolated the bands from 269 k-points that symmetry leaves distinct, and misses further points near the edges by about 1 meV. The crystal's lattice planes lie up to 8.1 Å apart, so each k-point near a band edge was put on a line of 12 across the zone, at right angles to those planes. As a check, the sums were repeated with lines of half as many, and with a Fourier series that is smoother from one line to the next, each time with other random shifts. That changes the given tables of Seebeck coefficients and conductivities by 2% or less, with a coefficient's size taken as at least 86 μV/K and at most 500.", "The highest power factor is sought among the dopings of 10¹⁷ to 10²¹ per cm³ that give the coefficient the carriers' own sign, and leave the Fermi level within 0.5 eV of the gap. At 300, 600 and 900 K it is still rising at one of those limits."]}, "run_times": {"this_property": ["r²SCAN+SOC single point with band energies, 4 runs (9 atoms, 75 k-points): from 5 s (bands at 32 k-points) to 9 s (bands at 60 k-points) on 16 vCPUs (AMD EPYC), summing to 28 s.", "r²SCAN+SOC single point with band energies (9 atoms, 75 k-points, bands at 10 k-points): 17 s on 4 vCPUs (Intel Xeon).", "Gaussian-process model of a hybrid's correction to the bands, 4 runs: 1 to 2 s each on 4 vCPUs (Intel Xeon), summing to 5 s.", "HSE06+SOC single point with band energies, 3 runs (9 atoms, 32 k-points, light settings): from 47 s (bands at 16 k-points) to 60 s (bands at 21 k-points) on 16 vCPUs (AMD EPYC), summing to 2.6 min.", "r²SCAN+SOC single point with band energies, 2 runs (9 atoms, 75 k-points, bands at 90 k-points): 18 to 19 s each on 16 vCPUs (Intel Xeon).", "BoltzTraP2, band interpolation and Boltzmann transport, 3 runs (9 atoms, 10 bands): from 20 s to 36 s (both of those: 269 irreducible k-points) on 4 vCPUs (AMD EPYC), summing to 89 s.", "BoltzTraP2, band interpolation and search for valleys (9 atoms, 10 bands, 95 irreducible k-points): 4 s on 4 vCPUs (AMD EPYC).", "Together these used 67 vCPU-minutes."]}}